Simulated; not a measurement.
{"formula": "Co2Pd6Cu", "space_group": "Fmmm", "property": "magnetic moments under pressure", "method": {"name": "r²SCAN, from cells of slightly less and more volume with the shape and atoms relaxed, at 0 K", "program": "dft", "known_error": "In our tests of r²SCAN on three strongly magnetic metals, the net moment's fall with pressure was within 12% of the measured one in two of them, but three times too small in YFe₂, and in 29 crystals whose d ln m/d ln V was 1 or more, another meta-GGA found no magnetic order in half, and typically differed by a factor of two in the rest."}, "notes": ["The remaining notes are on the crystal's structure and ground state.", "r²SCAN puts the magnetic metals Cr, Fe and Co too low in energy beside many of their compounds, so one that has been made can seem unstable, most of all where that element is among its competing phases.", "r²SCAN can give a metal moments that are too large, or that the real one lacks, and can choose the wrong order."], "structure": {"cell": {"a": 3.877, "b": 11.151, "c": 11.578}, "sites": [["Co", "8i", 0, 0, 0.3344], ["Pd", "8h", 0, 0.3416, 0], ["Pd", "16m", 0, 0.1573, 0.1672], ["Cu", "4a", 0, 0, 0]], "relaxed_in": "r²SCAN", "starting_structure": "a calculated one from the Alexandria database"}, "values": {"log_moment_slope_with_log_volume": 0.12, "hydrostatic_bulk_modulus_GPa": 175}, "ground_state": {"method": "r²SCAN", "program": "dft", "energy_above_hull_meV_per_atom": 5, "magnetic_order": "ferromagnetic"}, "notes_on_the_results": {"notes": ["With 2% less and more volume (steps of 0.02 in ln V), and the shape and atoms relaxed, in the same magnetic order, the pressure changes by +3.69 and −3.32 GPa, which is a bulk modulus of 175 GPa. Each 1% of volume changes a by 0.33%, b by 0.34% and c by 0.32%.", "The integral of the spin density's size, which is 0.72 μB per atom, changes by −0.23% when squeezed and by +0.24% when stretched, so d ln m/d ln V is 0.12. The net moment changes by −0.012 and +0.012 μB per formula unit."]}, "run_times": {"this_property": ["r²SCAN relaxation in a fixed cell, 8 runs (9 atoms, 648 k-points, spin-polarised): from 28 s (1 step) to 72 s (3 steps) on 16 vCPUs (Intel Xeon), summing to 6.4 min."]}}